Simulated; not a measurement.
{"formula": "YCu2AlGe", "space_group": "I4mm", "property": "Bader charges", "method": {"name": "r²SCAN, with Bader's analysis of the density", "program": "our DFT code", "known_error": "In our tests on over 100 crystals, our DFT code's and VASP's mean charges of an element differed by 0.01 e in the median, and by about 0.3 e at most, in perchlorates, where our DFT code's match a calculation with all the electrons."}, "notes": ["A Bader charge is not an oxidation state: in a salt it's usually smaller, and in an alloy it also counts how the atoms share the space.", "Our own script averages the atoms' charges, and gives any maximum of the density on a bond between two like atoms of a non-metal or metalloid to those atoms.", "Electrons between the atoms, as in an electride, count as an atom's unless the density has a maximum there."], "values": {"mean_charges_e": {"Y": 1.69, "Cu": -0.83, "Al": 1.18, "Ge": -1.2}, "mean_basin_volumes_Å3": {"Y": 15.9, "Cu": 17.7, "Al": 10.6, "Ge": 22.6}}, "structure": {"cell": {"a": 4.071, "c": 10.191}, "sites": [["Y", "2a", 0, 0, 0], ["Cu", "4b", 0, 0.5, 0.2462], ["Al", "2a", 0, 0, 0.3733], ["Ge", "2a", 0, 0, 0.6166]], "relaxed_in": "r²SCAN", "starting_structure": "a calculated one from the Open Quantum Materials Database"}, "ground_state": {"method": "r²SCAN", "program": "our DFT code", "energy_above_hull_meV_per_atom": 74, "magnetic_order": "none"}, "run_times": {"this_property": ["Our DFT code, r²SCAN single point with Bader charges (5 atoms, 1,125 k-points): 21 s on 4 vCPUs (AMD EPYC)."]}}